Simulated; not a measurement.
{"property": "formation energy and charge levels of a defect in a 2D semiconductor or insulator", "host": "monolayer WSe₂ (2H) under 2% biaxial compression", "formula": "WSe2", "defect": "F on a site of Se", "symbol": "F_Se", "series": ["Atoms on a site of Se, in monolayer WSe₂ under 2% biaxial compression, with what is put in changing", "F_Se in monolayer WSe₂, with the biaxial strain changing"], "method": "Plane-wave PAW DFT in our DFT code, on a free-standing monolayer that repeats only in its plane, with no symmetry and no vibrations. r²SCAN+rVV10 made 59 rough relaxations in a cell of 48 sites at one k-point, from different sites, remade bonds, random moves and net spins, and from the lowest neutral shapes among 120 relaxations in the learned potential PET-MAD and in another. r²SCAN+rVV10 relaxed the lowest few at each charge in the main cell of 108 sites at Γ, and HSE06, which has no dispersion here, relaxed the lowest few of those, and each charge's shape at the next. r²SCAN+rVV10 also tried HSE06's lowest. rev-vdW-DF2 relaxed only r²SCAN+rVV10's lowest, or failing that HSE06's. Each of these three functionals has its own lattice, which is strained and held. Forces were brought under 0.025 eV/Å. The charges from −2 to +2 were tried. The screened hybrid is a single point on HSE06's structure. It is r²SCAN with a share of exact exchange that follows the sheet's calculated screening, from 7% at short range to 100% at long range. Spin–orbit coupling is only in the values that name it, which are single points with any moment along the normal. Each listed charge's lowest state in the main cell was tested by our DFT code's search for lower electronic states. A charged cell is corrected to a lone defect by our own form of the dielectric-slab correction (after Komsa and others, Phys. Rev. X 4, 031044), with r²SCAN+rVV10's static polarisabilities and the far atoms' potentials.", "lab_check_and_known_error": "This kind missed its lab check for levels, sites and ionisation energies, and passed it for the type of doping. The levels were measured by tunnelling in Mo and W dichalcogenides on substrates, while these sheets are free, and are themselves uncertain by 0.1 to 0.35 eV. With spin–orbit shifts added, HSE06's one-electron levels missed 21 measured depths by 0.30 eV on average (14% of the gap, against a mark of 10%), mostly by being shallower, and ordered 87% of clearly different pairs rightly. Its charge transition levels missed 12 by 0.29 eV (15%), the screened hybrid's by 0.27 (14%), and both ordered only 55% rightly. HSE06 had the measured type of doping in 24 of 26 cases, and the site, shape or spin in 10 of 14, some of them measured on thicker crystals, and two hosts' ionisation energies missed by 3% on average. Before doubtful measurements were set aside those were 25 of 29, 10 of 15 and, for three hosts, 6%. No formation energy was checked against a measurement. In r²SCAN+rVV10, and mostly in Mo and W dichalcogenides, a cell about twice as large moved formation energies and levels by 0.02 eV on average (under 1% of the mean energy or gap), though a shallow carrier's can move by 0.2. In that functional VASP repeated 49 formation energies to 0.02 eV on average (0.7% of their mean size), and 99 levels to under 0.01 eV (0.3% of the gap). In 59 cases from across this kind, a search with three times the starts found an HSE06 state that was over 0.1 eV lower (4% of a typical gap) at 10 of 195 charges, by up to 0.85 eV, though at none in a Mo or W dichalcogenide.", "definitions": "A defect counts as named while its guests stay near their sites and no other atom leaves its own by most of a bond. Other defects of the same atoms, such as swaps, weren't searched in full. Charge transition levels are thermodynamic, between the lowest shapes and spins found at each charge, and include the weakly screened energy of charging a sheet in vacuum. Of the band gaps, only the screened hybrid's and G₀W₀'s have that energy too, so a level just beyond another method's edge (a negative depth) can be inside a free sheet's gap. The screened hybrid's depths can be a few tenths of an eV too large, as its gap is mostly wider than G₀W₀'s and lacks spin–orbit coupling. A substrate or a dielectric would narrow the gap, and make donors and acceptors shallower. A carrier spreads over the cell if its mean weight on the outer half of the atoms is over 60% of that on all. A charge that is only such a carrier isn't counted, and a method that doesn't hold a charge has no value for its levels. A defect that is positive at mid-gap acts as a donor, and one that is negative as an acceptor, while a neutral one may still be a deep trap. There two charges are given where a level lies within 0.1 eV, and a neutral defect's spread carrier counts as given up. The screening length is 2π times the in-plane polarisability. One-electron levels are Kohn–Sham eigenvalues above that method's valence band, aligned by the far atoms with no charge correction. They're among the ten bands on either side of the last filled one, less those that spread over the cell. Without spin or spin–orbit coupling each holds two electrons. HSE06's solid reservoirs have r²SCAN+rVV10's cells, which are scaled to its own minimum unless they hold layers, chains or molecules. In a limit that is rich in one of the host's elements, the monolayer sets the other's, and no further compound is considered. A method in which the monolayer is unstable against its elements has no such limits. Heights count from the bent sheet, and nearest atoms are in Å from the defect's middle, with z along the normal. Moments are Hirshfeld's. A small v is a vacancy.", "notes": ["At the charge +2, r²SCAN+rVV10 didn't hold a further hole at the defect.", "In HSE06 the level to the charge -2 lies well inside the conduction band, and isn't listed."], "host_values": {"lattice_constants_Å": {"HSE06": [3.221], "r²SCAN+rVV10": [3.233], "rev-vdW-DF2": [3.238]}, "bonds_in_HSE06_Å": {"W–Se": [2.51]}, "band_gap_eV": {"HSE06": 2.15, "screened hybrid": 2.67, "r²SCAN+rVV10": 1.77, "rev-vdW-DF2": 1.55, "r²SCAN+rVV10 with spin–orbit coupling": 1.42}, "valence_band_from_the_vacuum_eV": {"HSE06": -5.4, "screened hybrid": -5.7, "r²SCAN+rVV10": -5.26, "rev-vdW-DF2": -5.24, "r²SCAN+rVV10 with spin–orbit coupling": -5.03}, "static_screening_length_in_r²SCAN+rVV10_Å": 43.5, "formation_energy_eV_per_formula_unit": {"HSE06": -1.9, "r²SCAN+rVV10": -1.58, "rev-vdW-DF2": -1.44}}, "formation_energy_when_neutral_eV": {"from F₂ gas and solid Se (P3_121)": {"HSE06": -0.31, "r²SCAN+rVV10": -0.73, "rev-vdW-DF2": -0.6}, "on the two limits": "They are lower bounds, since a guest's own compounds with the host's elements may form first, which can raise them by several eV.", "W-rich, with F from F₂ gas": {"HSE06": -1.26, "r²SCAN+rVV10": -1.52, "rev-vdW-DF2": -1.33}, "Se-rich, with F from F₂ gas": {"HSE06": -0.31, "r²SCAN+rVV10": -0.73, "rev-vdW-DF2": -0.6}}, "charge_with_the_Fermi_level_at_mid_gap": {"HSE06": "+1 or 0", "screened hybrid": "+1 or 0", "r²SCAN+rVV10": "+1 or 0", "rev-vdW-DF2": "+1 or 0"}, "charges_stable_within_the_gap": {"HSE06": [1, 0, -1], "screened hybrid": [1, 0, -1]}, "charge_transition_levels": [{"transition": "(+1/0)", "from_the_vacuum_eV": {"HSE06": -4.38, "screened hybrid": -4.37, "r²SCAN+rVV10": -4.38, "rev-vdW-DF2": -4.45, "r²SCAN+rVV10 with spin–orbit coupling": -4.39}, "above_the_valence_band_eV": {"HSE06": 1.02, "screened hybrid": 1.32, "r²SCAN+rVV10": 0.88, "rev-vdW-DF2": 0.79, "r²SCAN+rVV10 with spin–orbit coupling": 0.64}, "below_the_conduction_band_eV": {"HSE06": 1.13, "screened hybrid": 1.34, "r²SCAN+rVV10": 0.89, "rev-vdW-DF2": 0.76, "r²SCAN+rVV10 with spin–orbit coupling": 0.78}}, {"transition": "(0/-1)", "from_the_vacuum_eV": {"HSE06": -3.53, "screened hybrid": -3.59, "r²SCAN+rVV10": -3.67, "rev-vdW-DF2": -3.91, "r²SCAN+rVV10 with spin–orbit coupling": -3.67}, "above_the_valence_band_eV": {"HSE06": 1.87, "screened hybrid": 2.11, "r²SCAN+rVV10": 1.59, "rev-vdW-DF2": 1.33, "r²SCAN+rVV10 with spin–orbit coupling": 1.35}, "below_the_conduction_band_eV": {"HSE06": 0.28, "screened hybrid": 0.56, "r²SCAN+rVV10": 0.17, "rev-vdW-DF2": 0.22, "r²SCAN+rVV10 with spin–orbit coupling": 0.07}}], "agreement_of_the_methods": "HSE06, r²SCAN+rVV10 and rev-vdW-DF2 agree on the sign of the formation energy from the elements, and span 0.42 eV, or 58% of the largest. HSE06, screened hybrid, r²SCAN+rVV10 and rev-vdW-DF2 agree on its charge at mid-gap, though a level lies close to there. From the vacuum, the 4 functionals' (+1/0) levels span 0.08 eV, or 4% of HSE06's gap. From the vacuum, the 4 functionals' (0/-1) levels span 0.38 eV, or 18% of HSE06's gap.", "states": [{"charge": 1, "method": "HSE06", "net_spin_μB": 0, "structure": "One F lies 0.53 Å inwards from a site of Se, with 3 W at 2.19 Å.", "Bader_charges_e": ["F -0.75"], "one_electron_levels_in_the_gap_eV": {"HSE06": ["1.95 (×3): empty, 57% on W, 37% on Se"], "r²SCAN+rVV10 with spin–orbit coupling": ["1.20 (×4): empty"]}, "charge_correction_eV": 0.76, "nearest_atoms": ["F 0.00 0.00 1.10", "W 0.00 -1.83 -0.10", "W 1.59 0.92 -0.10", "W -1.59 0.92 -0.10", "Se 0.00 0.00 -1.82", "Se 1.57 -2.73 1.63", "Se 1.58 2.73 1.64", "Se -1.57 -2.73 1.64", "Se -1.58 2.73 1.64", "Se 3.15 0.01 1.63", "Se -3.15 0.01 1.64", "W 3.19 -1.84 -0.05", "W 0.00 3.68 -0.05", "W -3.19 -1.84 -0.05"]}, {"charge": 0, "method": "HSE06", "net_spin_μB": 1, "structure": "One F lies 0.37 Å inwards and 0.32 Å sideways from a site of Se, with 2 W at 2.13 Å. From it, that site's other neighbours are 1 W at 2.70 Å.", "largest_moments_μB": ["W 0.70", "F 0.07"], "Bader_charges_e": ["F -0.76"], "one_electron_levels_in_the_gap_eV": {"HSE06": ["0.59: up, filled, 63% on W, 28% on Se, 9% on F", "2.02: down, empty, 57% on W, 37% on Se, 6% on F"], "r²SCAN+rVV10 with spin–orbit coupling": ["0.56: filled", "1.32: empty"]}, "nearest_atoms": ["F 0.00 0.00 1.27", "W 1.56 0.61 -0.05", "W -1.56 0.61 -0.05", "W 0.00 -2.26 -0.21", "Se 1.59 2.44 1.66", "Se -1.59 2.44 1.66", "Se 0.00 -0.33 -1.78", "Se -3.14 -0.34 1.65", "Se 3.14 -0.33 1.65", "Se 1.55 -3.06 1.59", "Se -1.55 -3.06 1.59", "W 0.00 3.38 -0.03"]}, {"charge": -1, "method": "HSE06", "net_spin_μB": 0, "structure": "One F lies 0.46 Å sideways from a site of Se, with 2 W at 2.21 Å. From it, that site's other neighbours are 1 W at 2.91 Å.", "Bader_charges_e": ["F -0.76"], "one_electron_levels_in_the_gap_eV": {"HSE06": ["0.81: filled, 63% on W, 28% on Se, 9% on F", "2.04: empty, 55% on W, 43% on Se"], "r²SCAN+rVV10 with spin–orbit coupling": ["0.54 (×2): filled"]}, "charge_correction_eV": 0.79, "nearest_atoms": ["F 0.00 0.00 1.60", "W 1.43 0.37 -0.04", "W -1.44 0.37 -0.04", "W -0.01 -2.25 -0.24", "Se 1.58 2.28 1.64", "Se -1.60 2.27 1.64", "Se 1.51 -3.16 1.57", "Se -1.53 -3.16 1.57", "Se -3.12 -0.48 1.64", "Se 3.10 -0.48 1.64", "Se -0.01 -0.45 -1.92", "W -0.01 3.26 -0.01"]}], "run_times": ["r²SCAN+rVV10 single point in our DFT code (48 atoms): 22 s on 4 vCPUs (AMD EPYC).", "r²SCAN+rVV10 rough relaxations of the search, up to eight in turn, in our DFT code, 15 runs (48 atoms): 57 to 2,082 s each on 4 vCPUs (AMD EPYC 9755).", "relaxations with a learned potential, and not DFT (48 atoms): 4 s on one shared H100.", "relaxations with the learned potential PET-MAD, and not DFT (48 atoms): 125 s on 16 vCPUs (AMD EPYC).", "r²SCAN+rVV10 single point in our DFT code, 6 runs (108 atoms): 49 to 166 s each on 16 vCPUs (AMD EPYC, AMD EPYC 9755, Intel Xeon 6975P-C).", "r²SCAN+rVV10 relaxation in our DFT code, 6 runs (108 atoms): 105 to 348 s each on 16 vCPUs (AMD EPYC 9755, Intel Xeon 6975P-C).", "HSE06 single point in our DFT code (108 atoms): 577 s on 16 vCPUs (AMD EPYC 9755).", "HSE06 relaxation in our DFT code, 10 runs (108 atoms): 15 to 32 s each on one H100.", "HSE06 search for a lower electronic state in our DFT code, 4 runs (108 atoms): 54 to 72 s each on one H100.", "r²SCAN+rVV10 search for a lower electronic state in our DFT code, 4 runs (108 atoms): 546 to 761 s each on 16 vCPUs (AMD EPYC 9755, Intel Xeon 6975P-C).", "screened hybrid single point in our DFT code (108 atoms): 33 s on one H100.", "screened hybrid single point with a search for a lower electronic state in our DFT code, 4 runs (108 atoms): 51 to 143 s each on one H100.", "rev-vdW-DF2 single point in our DFT code (108 atoms): 48 s on 16 vCPUs (Intel Xeon).", "rev-vdW-DF2 relaxation with a search for a lower electronic state in our DFT code, 4 runs (108 atoms): 137 to 534 s each on 16 vCPUs (AMD EPYC 9755, Intel Xeon 6975P-C).", "r²SCAN+rVV10 spin–orbit single point in our DFT code (108 atoms): 20 s on one H100.", "r²SCAN+rVV10 spin–orbit single point with a search for a lower electronic state in our DFT code, 4 runs (108 atoms): 23 to 52 s each on one H100."]}